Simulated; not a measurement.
{"formula": "C14H14B2N2NiO8S4", "space_group": "P-1", "property": "refractive index and optical absorption", "method": {"name": "r²SCAN+rVV10 by independent particles, moved to HSE06's gap, without excitons, local fields, phonons or spin–orbit coupling", "program": "dft"}, "notes": ["The onsets rest on HSE06's gap, which is too narrow in such crystals, and leave out excitons, which lower a real edge and so take back much of that error, or reverse it. In our two tests, that gap lay 0.3 and 0.4 eV above the measured edge of absorption.", "Coordinates of k are in the reciprocal axes of the conventional cell."], "caution": "Some of these results are doubtful; see the notes after them.", "values": {"refractive_index_at_long_wavelengths": 1.96, "electronic_permittivity": 3.84, "refractive_index_at_589_nm": 2.18, "refractive_index_at_589_nm_by_polarisation": {"at 48° from b": 1.84, "at 41° from a": 2.1, "at 43° from b": 2.52}, "birefringence_at_long_wavelengths": 0.536, "birefringence_at_589_nm": 0.682, "abbe_number": null, "onset_of_direct_absorption_at_1_per_μm_eV": 2.32, "onset_above_band_gap_eV": 0.01, "onset_of_direct_absorption_at_10_per_μm_eV": 2.35, "direct_absorption_at_589_nm_per_μm": 0, "efficiency_of_an_ideal_solar_cell_0.5_μm_thick_by_direct_absorption_percent": 15.1}, "structure": {"cell": {"a": 3.745, "b": 9.997, "c": 13.214, "alpha": 101.02, "beta": 96.79, "gamma": 96.03}, "sites": [["N", "2i", 0.0308, 0.4158, 0.7451], ["H", "2i", 0.1228, 0.8872, 0.674], ["H", "2i", 0.1567, 0.6473, 0.1283], ["H", "2i", 0.151, 0.5076, 0.7942], ["H", "2i", 0.2142, 0.4747, 0.6172], ["H", "2i", 0.2657, 0.3291, 0.3625], ["H", "2i", 0.37, 0.9307, 0.4241], ["H", "2i", 0.43, 0.879, 0.236], ["Ni", "1a", 0, 0, 0], ["B", "2i", 0.0146, 0.7567, 0.5394], ["C", "2i", 0.0754, 0.7324, 0.4216], ["C", "2i", 0.0675, 0.3922, 0.6438], ["C", "2i", 0.144, 0.6775, 0.2109], ["C", "2i", 0.2563, 0.831, 0.3769], ["C", "2i", 0.292, 0.8036, 0.2717], ["C", "2i", 0.358, 0.2546, 0.1716], ["C", "2i", 0.494, 0.2836, 0.073], ["O", "2i", 0.1764, 0.8774, 0.6029], ["O", "2i", 0.2024, 0.3436, 0.4337], ["O", "2i", 0.2906, 0.6122, 0.9211], ["O", "2i", 0.4485, 0.3422, 0.2529], ["S", "2i", 0.0915, 0.1013, 0.1628], ["S", "2i", 0.3436, 0.1647, 0.9603]], "relaxed_in": "r²SCAN+rVV10", "starting_structure": "a measured one from the Crystallography Open Database"}, "ground_state": {"method": "r²SCAN+rVV10", "program": "dft", "energy_above_hull_meV_per_atom": 224, "magnetic_order": "none"}, "notes_on_the_results": {"notes": ["The shift to HSE06's gap, of 1.16 eV, is probably set by d or f levels. It would then be false for the other transitions, and this spectrum far from the real one.", "Every transition is moved up by 1.16 eV, which makes the least direct gap 2.32 eV, as in HSE06. That is also its band gap, to within 0.02 eV.", "The transition across r²SCAN+rVV10's least direct gap, at the zone-boundary point k = (0, 0.5, 0), is weak: its Kane energy 2|p|²/m is 0.09 eV, as a mean over polarisations. The first transition at that point whose mean Kane energy is 1 eV or more lies 2.36 eV higher. But absorption is strong just above that gap, so the transition across the least direct gap doesn't describe the edge.", "The polarisations' onsets lie close together: their spread, from where one reaches 1 per μm to where all do, is 0.04 eV.", "Up to 9 eV, the mean ε₂, smoothed by 0.1 eV, has 5 peaks, of which the lowest in energy and the most prominent are 2.8 at 2.9 eV, 3.9 at 4.8 eV, 4.3 at 5.7 eV and 4.9 at 7.4 eV.", "The mean index rises by 0.0009 from 656 to 486 nm, for an Abbe number of 1345.6, which doesn't count, since the crystal absorbs at or near those wavelengths.", "Sunlight (AM1.5G) offers 8.8 mA/cm² above the band gap of 2.31 eV, of which a film 500 nm thick on a mirror, with no reflection at its front, absorbs 8.2. With only the radiative loss of a perfect absorber with that gap, a film's efficiency would be 15.1%.", "If this gap lies between the filled and the empty d levels of Ni, HSE06 may overstate it, since in pyrite it sets such levels over 1 eV farther apart than GW does (Zhang and Jiang, 2021, Front. Chem. 9, 747972). The onsets would then be too high, and the index too low.", "The remaining notes are on the crystal's structure and ground state.", "Its volume ends 6% smaller than in the measured structure from which it began. The calculation leaves out thermal and zero-point expansion.", "In our tests on crystals of molecules, so narrow a gap in r²SCAN+rVV10 was typically 40 to 50% narrower than HSE06's."], "on_the_method": {"known_error": "In our test on pyrite, in which so large a shift was set by d levels, this method put the edge of absorption over 1 eV too high."}}, "run_times": {"this_property": ["HSE06 single point with band energies (45 atoms, 32 k-points, bands at 5 k-points): 36 s on 32 vCPUs (Intel Xeon).", "r²SCAN+rVV10 single point with independent-particle optics (45 atoms, 84 k-points, 42-point k-mesh for the optics, 206 bands, k·p interpolation between the k-points): 58 s on 16 vCPUs (AMD EPYC).", "r²SCAN+rVV10 single point with independent-particle optics (45 atoms, 84 k-points, 1 k-point for the optics, 60 empty bands): 34 s on 16 vCPUs (AMD EPYC).", "Together these used 44 vCPU-minutes."]}}